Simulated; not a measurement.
{"formula": "BiSbSe3", "space_group": "Pnma", "property": "point defect", "of": {"defect": "Se on Sb's site"}, "method": {"name": "HSE06 supercell at one k-point, with the atoms held where r²SCAN+rVV10 left them after a search in PBEsol, and corrected for its size", "program": "VASP 6.6.1, with our DFT code for the band gap and the permittivities, and pydefect 0.10.1 for the correction", "known_error": "This sort of defect wasn't checked systematically, but donors' levels deeper than 0.1 eV were 0.3 eV from measured ones on average, and anion vacancies' 0.5 eV."}, "notes": ["Charges from +1 to −1 were calculated, in a supercell of 60 atoms whose images lie 11.6 Å apart. There, at one mean-value k-point, away from Γ, VASP relaxed eleven defect structures with PBEsol, and then, with r²SCAN+rVV10, the best at each charge that the defect held. A relaxation stops, often at its first step in the second functional, once it is predicted to gain under 4 meV more in the first or 8 meV in the second, and that gain is counted. One that runs out of steps may have up to 50 meV left. The size correction (after Kumagai and Oba) uses a static permittivity of 16 to 128 by axis.", "Only the nearest neighbours are listed, so longer bonds may be left out.", "The remaining notes are on the crystal's structure and ground state.", "The ground state's band edges weren't searched for again with spin–orbit coupling, so its gap with that may be too wide. The ground state's two gaps alone don't show whether spin–orbit coupling has inverted the bands.", "Without spin–orbit coupling, the gap in r²SCAN+rVV10 of a compound of Pb, Bi or Po can be far wider than the real one, as it is in PbTe and Bi₂Te₃.", "With spin–orbit coupling a gap in r²SCAN+rVV10 is usually too narrow, unless the bands are inverted, so it needn't be nearer the real one than the gap without."], "caution": "Some of these results are doubtful; see the notes after them.", "values": {"host_band_gap_eV": 1.34, "stable_charges": [1, 0, -1], "transition_levels": [{"charges": "+1/0", "above_valence_band_eV": 0.79, "below_conduction_band_eV": 0.55}, {"charges": "0/-1", "above_valence_band_eV": 0.91, "below_conduction_band_eV": 0.43}]}, "structure": {"cell": {"a": 11.902, "b": 4.065, "c": 11.578}, "sites": [["Bi", "4c", 0.0098, 0.25, 0.1671], ["Sb", "4c", 0.3517, 0.25, 0.9546], ["Se", "4c", 0.0543, 0.25, 0.6293], ["Se", "4c", 0.2105, 0.25, 0.3049], ["Se", "4c", 0.3728, 0.25, 0.5556]], "relaxed_in": "r²SCAN+rVV10", "starting_structure": "a calculated one from the Materials Project"}, "ground_state": {"method": "r²SCAN+rVV10", "program": "our DFT code", "energy_above_hull_meV_per_atom": 5, "magnetic_order": "none"}, "notes_on_the_results": {"notes": ["VASP then ran HSE06 on three of the defect's structures and on the perfect cell, with the atoms held. Those are the states that were stable in r²SCAN or might become so, and the hybrid hasn't tested any other charge. The valence-band top is the perfect cell's highest level, moved by r²SCAN's step from its k-point to the true top, and the gap of 1.3 eV is HSE06's by our DFT code. These values leave out spin–orbit coupling, which narrows the ground state's gap by 0.29 eV.", "As the Fermi level rises through the gap, the defect's charge goes from +1 to 0, then −1. (+1/0) lies 0.79 eV above the valence-band top and 0.55 eV below the conduction-band bottom. (0/−1) lies 0.91 eV above the valence-band top and 0.43 eV below the conduction-band bottom.", "Counting from the valence-band top, the study from r²SCAN+rVV10's energies, in the same gap, has (+1/0) at 0.73 eV; (0/−1) at 0.81 eV.", "At a charge of +1, it has 5 Se at 2.36 to 3.21 Å, where Sb had 5 Se at 2.60 to 3.08 Å, and lies 0.4 Å off the site. At a charge of 0, with one unpaired electron and 70% of the atoms' spin on two Se, it has 2 Se at 2.34 to 2.39 Å, where Sb had 5 Se at 2.60 to 3.08 Å (of which 3 Se are now 3.05 to 3.56 Å away), and lies 0.5 Å off the site. At a charge of −1, it has 2 Se at 2.37 to 2.40 Å, where Sb had 5 Se at 2.60 to 3.08 Å (of which 3 Se are now 3.53 to 3.64 Å away), and lies 0.8 Å off the site.", "The charge 0 is stable by only 0.06 eV, which is within this method's error, so it may not be stable at all."]}, "run_times": {"this_property": ["Our DFT code, r²SCAN single point (20 atoms, 20 k-points): 20 s on 4 vCPUs (Intel Xeon 6975P-C).", "Our DFT code, r²SCAN single point (20 atoms, 84 k-points): 15 s on 16 vCPUs (AMD EPYC).", "Our DFT code, r²SCAN single point with band energies, 3 runs (20 atoms, 20 k-points): from 13 s (bands at 22 k-points) to 21 s (bands at 54 k-points) on 16 vCPUs (AMD EPYC), summing to 50 s.", "Our DFT code, r²SCAN single point with band energies, 3 runs (20 atoms): from 18 s (20 k-points, bands at 10 k-points) to 28 s (32 k-points, bands at 4 k-points) on 4 vCPUs, summing to 72 s.", "Our DFT code, HSE06 single point with band energies (20 atoms, 32 k-points, bands at 3 k-points): 4.4 min on 32 vCPUs (AMD EPYC).", "Our DFT code, r²SCAN DFPT Γ-point phonons, permittivity and Born charges with their ground state (20 atoms, 40 k-points, further k-points of its own for the field's response): 49 min on 4 vCPUs (AMD EPYC 7R43).", "pydefect, finite-size charge corrections, 12 runs: 2 to 4 s each on 4 vCPUs, summing to 39 s.", "Its runs, timed or not, include those on the perfect crystal, and the semilocal search for the defect's structures."]}}